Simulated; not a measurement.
{"formula": "ScTa6C3S6", "space_group": "C2/m", "property": "electric field gradients and quadrupole couplings", "method": {"name": "r²SCAN", "program": "dft", "known_error": "In our tests on 74 crystals, 83 quadrupole couplings of various elements lay typically 10% from the measured ones, and within 25% four times in five, though small ones can be far off."}, "notes": ["The gradients are for atoms at rest. Vzz is the tensor's principal value of largest size. A coupling is the size of eQVzz/h, for the isotope's tabulated quadrupole moment Q (Stone, IAEA, INDC(NDS)-0833, 2021). A site's number counts its element's sites in the structure's order.", "Spin–orbit coupling is left out, which can move the gradients at and beside Ta. In our tests it moved some heavy elements' by next to nothing, and Bi's in Bi₂Se₃ by over half."], "values": {"sites": {"Sc": {"Vzz_1e21_V_per_m2": -2.54, "asymmetry": 0.04, "Vzz_axis": "at 48° to its shortest bond (to S)", "isotope": "45Sc", "quadrupole_coupling_size_MHz": 13.5, "highest_NQR_line_MHz": 2.89}, "Ta1": {"Vzz_1e21_V_per_m2": -3.82, "asymmetry": 0.08, "isotope": "181Ta", "quadrupole_coupling_size_MHz": 293, "highest_NQR_line_MHz": 62.7}, "Ta2": {"Vzz_1e21_V_per_m2": -2.83, "asymmetry": 0.08, "isotope": "181Ta", "quadrupole_coupling_size_MHz": 217, "highest_NQR_line_MHz": 46.4}, "C1": {"Vzz_1e21_V_per_m2": 0.29, "asymmetry": 0.32}, "C2": {"Vzz_1e21_V_per_m2": 0.28, "asymmetry": 0.09}, "S1": {"Vzz_1e21_V_per_m2": -1.67, "asymmetry": 0.75, "isotope": "33S", "quadrupole_coupling_size_MHz": 2.81, "highest_NQR_line_MHz": 1.53}, "S2": {"Vzz_1e21_V_per_m2": -1.59, "asymmetry": 0.74, "isotope": "33S", "quadrupole_coupling_size_MHz": 2.66, "highest_NQR_line_MHz": 1.45}}}, "structure": {"cell": {"a": 5.765, "b": 9.983, "c": 9.083, "beta": 102.24}, "sites": [["Sc", "2a", 0, 0, 0], ["Ta", "4i", 0.125, 0, 0.3759], ["Ta", "8j", 0.1248, 0.3335, 0.3738], ["C", "2d", 0, 0.5, 0.5], ["C", "4h", 0, 0.1681, 0.5], ["S", "4i", 0.2735, 0, 0.8128], ["S", "8j", 0.2303, 0.1679, 0.188]], "relaxed_in": "r²SCAN", "starting_structure": "a guess, made by putting other elements into another crystal's structure, and relaxing or resizing it with learned potentials"}, "ground_state": {"method": "r²SCAN", "program": "dft", "energy_above_hull_meV_per_atom": 18, "magnetic_order": "none"}, "notes_on_the_results": {"notes": ["At Ta1, Ta2, C1, C2, S1 and S2, a coarser mesh of k-points may change the gradient by up to a quarter, or by 0.04 × 10²¹ V/m² where it is small."]}, "run_times": {"this_property": ["r²SCAN single point with electric field gradients, 2 runs (16 atoms): 16 s (384 k-points) and 22 s (847 k-points) on 16 vCPUs (AMD EPYC)."]}}